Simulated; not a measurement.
{"formula": "ZnMoF6", "space_group": "P-31c", "property": "band gap and magnetic moments under pressure", "method": {"name": "r²SCAN+U (U = 2.7 eV on Mo), from cells of slightly less and more volume with the shape and atoms relaxed, at 0 K", "program": "dft", "known_error": "In our tests of r²SCAN on nine mostly stiff crystals without moments, the gap's dE/d ln V was on average 1.0 eV from the measured one and its dE/dP 7 meV per GPa, though a soft crystal's error per GPa can be many times that, and those tests say nothing of a magnet's slopes."}, "notes": ["The remaining notes are on the crystal's structure and ground state.", "The gap in r²SCAN+U may be too narrow, but a U on Mo or W can also open a gap in a crystal that is really a metal.", "r²SCAN+U can choose the wrong magnetic order, or give one to a crystal that really has none."], "caution": "Some of these results are doubtful; see the notes after them.", "values": {"gap_slope_with_pressure_meV_per_GPa": null, "gap_slope_with_log_volume_eV": null, "least_direct_gap_slope_with_log_volume_eV": null, "log_moment_slope_with_log_volume": null, "hydrostatic_bulk_modulus_GPa": null}, "structure": {"cell": {"a": 4.979, "c": 9.565}, "sites": [["Zn", "2c", "1/3", "2/3", 0.25], ["Mo", "2b", 0, 0, 0], ["F", "12i", 0.0235, 0.3269, 0.1237]], "relaxed_in": "r²SCAN+U (U = 2.7 eV on Mo)", "starting_structure": "a calculated one from the Alexandria database"}, "ground_state": {"method": "r²SCAN+U", "program": "dft", "energy_above_hull_meV_per_atom": 6, "band_gap_eV": 1.85, "magnetic_order": "antiferromagnetic", "kind_of_order_is_decided_in_this_method": false}, "notes_on_the_results": {"notes": ["Under pressure the cell has a strain that costs next to nothing, so no slope is given.", "Its elastic constants didn't settle whether the structure is mechanically stable, and these results are for it with its symmetry kept.", "The remaining notes are on the crystal's structure and ground state.", "The crystal lies 6 meV per atom above another structure of this formula, one from the Materials Project in space group R-3.", "The magnetic order is undecided, since the lowest states are too close to rank with confidence.", "The gap depends on the order: in r²SCAN+U and on the same k-points, another state, with a net moment of 2.0 μB per formula unit, has a gap that is 0.06 eV narrower."]}, "run_times": {"this_property": ["r²SCAN+U relaxation in a fixed cell, 5 runs (32 atoms, 96 k-points, spin-polarised): from 86 s (2 steps) to 8.1 min (15 steps) on 16 vCPUs (Intel Xeon), summing to 18 min."]}}